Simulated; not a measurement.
{"what": "The passage of one Nb atom through monolayer 1T-TiS₂ with two S vacancies, one in each face and as close as they can be.", "series": ["Metals through monolayer 1T-TiS₂ with two S vacancies, one in each face and as close as they can be (the metal changes)", "Nb through openings in monolayer 1T-TiS₂ (the opening changes)", "Nb through sheets with two chalcogen vacancies, one in each face and as close as they can be (the sheet changes)"], "method": "Plane-wave PAW DFT in our DFT code, with a smooth cutoff about 360 eV, Gaussian smearing of 0.05 eV, a dipole correction and a search for lower electronic states at each minimum and top. Structures, and every value that names no other method, are from r²SCAN+rVV10 on a shifted 2×2 k-mesh, at its own lattice constant. The values of HSE06+rVV10, rev-vdW-DF2, RPBE are single points at those structures, and not their own minima or saddles. HSE06's rVV10 has our DFT code's own fitted damping. RPBE has no dispersion. Each value under energies includes the change that r²SCAN+rVV10 gave on a shifted 4×4 k-mesh. The periodic cell is neutral, with one guest, and the sheet free-standing, with no substrate, metal film or field. Energies are static, with no zero-point or thermal terms, and with collinear spin and no spin–orbit coupling.", "search": "The learned potential PET-MAD-S 1.6 proposed the structures: it dropped the atom on up to ten spots of each face (or of one, where they're alike) and put it at 16 random places in the sheet, all within 3.2 Å of the defect's middle, and relaxed 13 ways through, of which 3 had their minima relaxed in DFT. The minima and tops given here were then relaxed in r²SCAN+rVV10, with every atom free and the cell fixed, the tops by a climbing elastic band. The atom was also dropped into the widest channel in r²SCAN+rVV10 itself. The path is the lowest over all those hops, which may be joined through copies by symmetry. Hops that looked far lower than the highest weren't climbed. No path was tried on which the atom stays behind in place of one of the sheet's, so a lower route may exist. The landings and the path were chosen on the coarser k-mesh. In choosing the deepest minimum, two more within 0.15 eV of the lowest were also compared on the finer one.", "lab_check": "The barriers are unchecked, as we found no measured one for a metal's passage through a known opening. Against related measurements, mostly on supported sheets or bulk crystals, r²SCAN+rVV10 missed two of our marks. Taking a top under the free atom's energy plus 0.3 eV as passable, it gave 4 of 5 reported outcomes (3 of them inferred with DFT's help), but not the only one that was blocked, Au at bilayer silica. For K on graphene it gave a binding 46% (0.46 eV) stronger, and a height just over 7% lower, than those on graphite, against marks of 25% and 7%. It met our marks on 6 bond lengths in graphene's holes (1.2% off on average; 4 are EXAFS fits of N-doped carbon powders) and on adatoms' sites and magnetism (5 of 6 right, but not Co's site).", "known_errors": "The search can miss a lower path or minimum. A second one, with other random starts and twice the effort, moved 5 of 58 random cases' barriers by over 0.1 eV: one down by 0.4 eV (53%), and four up by 8 to 14%. Another learned potential led DFT to a barrier over 0.1 eV lower in 2 of 27 (by 4 to 5%), and to such a deeper minimum in 1 of 28 (by 7% of its binding). Cells about twice as large moved 10 barriers by 0.05 eV on average (1.5% of their mean, but 45% of the smallest), and their binding energies by up to 7%, though the cases that depend most on the k-mesh weren't among them. In 4 cases VASP, on the same structures, differed by up to 0.02 eV in the barrier (at most 8%) and up to 0.13 eV in the binding energy (29% of that one).", "definitions": "A minimum counts if the guest has pulled none of the sheet's atoms from its place and lies within 4.0 Å of the defect's axis, or else only where no other was found. A landing is the lowest such one that an atom dropped from that side relaxed into, which can lie within the sheet, or at which the proposed paths stopped at over 1.9 Å from the middle on that side, if the way from there has the same top. A barrier is the path's top over that landing, so it leaves out the energy to get away again afterwards. The binding energy is the free atom's and the empty sheet's, less that of the deepest minimum that counts, which needn't lie on the path. A height is over the sheet's middle plane, as that lies about the atom. The solid metal is bcc Nb.", "empty_sheet": {"cell": "Ti16S30", "unstrained_lattice_constant_A": 3.411, "faces_are_alike": true, "widest_straight_channel_radius_to_the_nuclei_A": 2.22, "cell_moment_muB": {"r²SCAN+rVV10": 4.0, "HSE06+rVV10": 4.0, "rev-vdW-DF2": 3.29, "RPBE": 3.78}, "work_function_of_the_upper_face_eV": 5.61, "about": "This is the lowest form that was found from starts near the plain cut. One whose atoms have hopped to other sites could be lower.", "largest_move_as_the_opening_relaxed_A": 0.51}, "free_atom_moment_muB": {"r²SCAN+rVV10": 5.0, "HSE06+rVV10": 5.0, "rev-vdW-DF2": 5.0, "RPBE": 5.0}, "outcome": "A trap lies on the path, out of which the atom has to climb about 1.1 eV in r²SCAN+rVV10, more than the barrier from above. In r²SCAN+rVV10 the cell's moment is 0 μB at the upper landing and 3 at the top, so the barrier assumes that the spin changes freely on the way. In its deepest minimum the guest has opened a bond of the sheet, and pushed one S 1.9 Å from its site. That minimum still counts, as each atom keeps at least half of its bonds.", "energies": {"barrier_from_above_eV": {"r²SCAN+rVV10": 0.63, "HSE06+rVV10": 0.47, "rev-vdW-DF2": 0.59, "RPBE": 0.64}, "top_over_the_free_atom_eV": {"r²SCAN+rVV10": -4.72, "HSE06+rVV10": -4.82, "rev-vdW-DF2": -5.53, "RPBE": -4.51}, "top_over_the_deepest_minimum_eV": {"r²SCAN+rVV10": 1.13, "HSE06+rVV10": 0.98, "rev-vdW-DF2": 1.02, "RPBE": 1.14}, "top_over_the_solid_metal_eV": {"r²SCAN+rVV10": 2.04}, "deepest_minimum_over_an_adatom_on_the_perfect_sheet_eV": {"HSE06+rVV10": -0.39, "rev-vdW-DF2": -0.2, "RPBE": -0.22}, "top_over_an_adatom_on_the_perfect_sheet_eV": {"r²SCAN+rVV10": 0.88, "HSE06+rVV10": 0.6, "rev-vdW-DF2": 0.81, "RPBE": 0.92}}, "landing_from_above": {"height_A": 1.99, "nearest_neighbours_A": {"S": [2.35, 2.38, 2.49], "Ti": [2.63, 2.76, 3.24]}, "guest_hirshfeld_moment_muB": 0.16, "guest_bader_charge_e": 1.02, "sheet_bonds_opened": ["S–Ti from 2.51 to 4.20 Å"], "sheet_bonds_made": ["S–Ti from 4.40 to 2.49 Å"], "largest_move_of_a_sheet_atom_A": 1.89, "cell_moment_muB": {"r²SCAN+rVV10": 0.02, "HSE06+rVV10": 1.0, "rev-vdW-DF2": 0.13, "RPBE": 0.03}, "about_the_moments": "On the finer k-mesh r²SCAN+rVV10 gives the cell 3.0 μB, so these moments, and the splitting of any levels, come partly from the coarser one.", "work_function_of_the_upper_face_eV": 5.1}, "deepest_minimum": {"height_A": -1.32, "nearest_neighbours_A": {"S": [2.4, 2.44, 2.56, 2.7, 2.75], "Ti": [2.68, 2.84, 2.96]}, "guest_hirshfeld_moment_muB": 0.46, "guest_bader_charge_e": 1.26, "sheet_bonds_opened": ["S–Ti from 2.42 to 2.93 Å", "S–Ti from 2.51 to 4.38 Å", "S–Ti from 2.35 to 3.81 Å"], "sheet_bonds_made": ["S–Ti from 4.42 to 2.40 Å"], "largest_move_of_a_sheet_atom_A": 1.95, "cell_moment_muB": {"r²SCAN+rVV10": 3.0, "HSE06+rVV10": 1.0, "rev-vdW-DF2": 0.03, "RPBE": 0.05}, "about_the_moments": "On so coarse a k-mesh a hybrid can give a sheet with little or no gap a false moment.", "work_function_of_the_upper_face_eV": 5.33}, "top_of_the_path": {"height_A": -1.26, "nearest_neighbours_A": {"S": [2.37, 2.46, 2.52, 2.66], "Ti": [2.62, 2.99, 3.11]}, "guest_hirshfeld_moment_muB": 0.77, "guest_bader_charge_e": 1.23, "sheet_bonds_opened": ["S–Ti from 2.51 to 3.16 Å"], "sheet_bonds_made": ["S–Ti from 3.79 to 2.53 Å"], "largest_move_of_a_sheet_atom_A": 1.1, "cell_moment_muB": {"r²SCAN+rVV10": 3.0, "HSE06+rVV10": 3.0, "rev-vdW-DF2": 0.24, "RPBE": 2.29}, "work_function_of_the_upper_face_eV": 5.41, "energy_of_bending_the_sheet_alone_eV": 2.06}, "path": {"about": "From above to below, in r²SCAN+rVV10, without the finer mesh. Energies count from the landing from above, and the images' include the smearing's entropy.", "steps": [{"minimum_eV": 0.0, "height_A": 1.99, "nearest_neighbours_A": {"S": [2.35, 2.38, 2.49], "Ti": [2.63, 2.76, 3.24]}}, {"hop": "climbed", "top_eV": 0.18, "images_height_A": [1.99, 1.78, 1.55, 1.59, 1.6], "images_eV": [0.02, 0.19, -0.03, -0.27, -0.48], "images_cell_moment_muB": [0.9, 0.0, 5.0, 5.0, 5.0]}, {"minimum_eV": -0.47, "height_A": 1.6, "nearest_neighbours_A": {"S": [2.48, 2.52, 2.54, 2.58, 2.69], "Ti": [2.62, 2.69, 3.15]}}, {"hop": "a copy of another by symmetry", "top_eV": 0.59, "images_height_A": [1.6, 1.55, 1.35, 1.0, 0.67, 0.68, 0.65, 0.65], "images_eV": [-0.48, -0.05, 0.59, 0.13, 0.22, 0.15, 0.23, -0.22], "images_cell_moment_muB": [5.0, 5.0, 5.0, 4.9, 5.0, 3.0, 5.0, 5.0], "its_dips_relaxed": [{"minimum_eV": 0.12, "height_A": 0.51, "nearest_neighbours_A": {"S": [2.4, 2.43, 2.48, 2.51, 2.56], "Ti": [2.62, 2.75, 3.02, 3.43]}}, {"minimum_eV": 0.07, "height_A": 1.03, "nearest_neighbours_A": {"S": [2.49, 2.49, 2.52, 2.52, 2.76], "Ti": [2.57, 2.61, 3.13, 3.33]}}]}, {"minimum_eV": -0.22, "height_A": 0.65, "nearest_neighbours_A": {"S": [2.4, 2.4, 2.44, 2.45, 2.5], "Ti": [2.63, 2.85, 3.04, 3.32]}}, {"hop": "climbed", "top_eV": 0.61, "images_height_A": [0.65, 0.22, 0.09, -0.15, -0.69, -0.77, -1.34, -1.42, -1.55], "images_eV": [-0.22, 0.52, -0.19, 0.15, -0.15, 0.13, 0.63, -0.15, -0.21], "images_cell_moment_muB": [5.0, 3.0, 3.0, 3.0, 5.0, 5.0, 5.0, 3.0, 5.0], "its_dips_relaxed": [{"minimum_eV": -0.27, "height_A": 0.12, "nearest_neighbours_A": {"S": [2.41, 2.48, 2.49, 2.53, 2.54, 2.66], "Ti": [2.78, 2.85, 2.91]}}, {"minimum_eV": -0.36, "height_A": -0.54, "nearest_neighbours_A": {"S": [2.36, 2.37, 2.46, 2.47, 2.56], "Ti": [2.69, 3.02, 3.15]}}]}, {"minimum_eV": -0.21, "height_A": -1.55, "nearest_neighbours_A": {"S": [2.52, 2.54, 2.6, 2.63, 2.74, 2.74], "Ti": [2.62, 2.81, 3.06]}}, {"hop": "climbed", "top_eV": 0.54, "images_height_A": [-1.55, -1.49, -1.4, -1.31, -1.27, -1.33, -1.34], "images_eV": [-0.21, -0.14, -0.14, 0.15, 0.55, 0.36, 0.31], "images_cell_moment_muB": [5.0, 5.0, 3.0, 3.0, 3.0, 3.0, 3.0]}, {"minimum_eV": 0.31, "height_A": -1.34, "nearest_neighbours_A": {"S": [2.46, 2.48, 2.52, 2.64, 2.65], "Ti": [2.62, 3.11, 3.39]}}, {"hop": "climbed", "top_eV": 0.64, "images_height_A": [-1.34, -1.24, -1.26, -1.2, -1.29, -1.03, -1.01, -1.01, -1.32], "images_eV": [0.31, 0.46, 0.65, 0.34, 0.1, 0.05, 0.24, -0.1, -0.21], "images_cell_moment_muB": [3.0, 3.0, 3.0, 3.0, 3.0, 3.0, 3.0, 5.0, 3.0], "its_dips_relaxed": [{"minimum_eV": 0.05, "height_A": -1.03, "nearest_neighbours_A": {"S": [2.49, 2.5, 2.52, 2.52, 2.76], "Ti": [2.57, 2.61, 3.14, 3.32]}}]}, {"minimum_eV": -0.21, "height_A": -1.32, "nearest_neighbours_A": {"S": [2.33, 2.37, 2.39, 2.48], "Ti": [2.73, 2.81, 2.86]}}, {"hop": "climbed", "top_eV": 0.47, "images_height_A": [-1.32, -1.32, -1.35, -1.71, -1.99], "images_eV": [-0.21, 0.11, 0.13, 0.47, 0.0], "images_cell_moment_muB": [3.0, 3.0, 3.0, 3.0, 0.0]}, {"minimum_eV": 0.0, "height_A": -1.99, "nearest_neighbours_A": {"S": [2.35, 2.38, 2.49], "Ti": [2.63, 2.76, 3.24]}}], "crosses_this_far_from_the_axis_A": 1.9, "higher_paths_tops_eV": [1.12, 1.29]}, "structures": {"about": "Cartesian positions in Å, from r²SCAN+rVV10, of the guest and of 24 of the sheet's atoms about its way.", "cell": [[13.645, 0.0, 0.0], [-6.822, 11.817, 0.0], [0.0, 0.0, 17.0]], "empty": ["Ti -1.10 1.92 0.00", "Ti -2.64 4.57 0.00", "S -0.89 3.58 1.48", "S -2.65 2.56 -1.48", "Ti 1.10 -1.92 0.00", "S 2.65 -2.56 1.48", "S 0.89 -3.58 -1.48", "Ti 2.85 1.65 -0.14", "S 4.23 0.52 1.38", "S 2.38 -0.47 -1.25", "Ti 0.89 4.48 -0.01", "S 2.57 3.41 1.38", "S 0.79 2.30 -1.25", "S -0.85 5.42 -1.43", "S -5.96 0.47 1.44", "S -4.38 -2.52 1.50", "Ti -4.32 1.47 0.01", "S -2.38 0.47 1.25", "S -4.23 -0.52 -1.38", "S -4.27 3.44 1.43", "Ti -0.89 -4.48 0.01", "Ti -2.85 -1.65 0.14", "S -0.79 -2.30 1.25", "S -2.57 -3.41 -1.38"], "landing_from_above": ["Nb 0.67 1.77 1.56", "Ti -0.67 2.14 -0.67", "Ti -2.68 4.51 -0.07", "S -0.90 3.51 1.33", "S -2.78 2.53 -1.56", "Ti 0.91 -1.81 0.20", "S 2.58 -2.48 1.56", "S 0.76 -3.51 -1.25", "Ti 2.53 1.56 -0.46", "S 4.00 0.53 1.30", "S 2.31 -0.60 -1.33", "Ti 0.86 4.52 -0.14", "S 2.47 3.32 1.32", "S 1.07 2.74 -1.99", "S -0.91 5.51 -1.46", "S -6.01 0.57 1.41", "S -4.34 -2.51 1.64", "Ti -4.56 1.68 -0.15", "S -0.73 0.06 0.42", "S -4.01 -0.48 -1.03", "S -4.26 3.38 1.40", "Ti -0.89 -4.58 0.28", "Ti -2.61 -1.82 0.35", "S -0.82 -2.63 1.71", "S -2.53 -3.43 -1.20"], "deepest_minimum": ["Nb -1.46 -1.69 -1.10", "Ti -1.34 1.72 0.45", "Ti -2.64 4.59 0.04", "S -0.82 3.64 1.49", "S -2.60 2.50 -1.23", "Ti 1.24 -1.56 -0.22", "S 2.69 -2.42 1.32", "S 0.68 -3.25 -1.65", "Ti 2.94 1.35 -0.40", "S 4.26 0.49 1.22", "S 2.84 -0.60 -1.72", "Ti 0.82 4.75 0.04", "S 2.38 3.18 0.97", "S 0.17 0.51 -0.82", "S -0.85 5.41 -1.44", "S -6.03 0.49 1.50", "S -4.44 -2.70 1.69", "Ti -4.40 1.67 0.24", "S -2.70 0.89 2.10", "S -3.74 -0.53 -0.93", "S -4.36 3.65 1.50", "Ti -0.94 -4.44 -0.14", "Ti -2.86 -1.20 1.13", "S -0.75 -2.26 1.16", "S -2.62 -3.68 -1.75"], "top_of_the_path": ["Nb -1.44 0.61 -1.07", "Ti -1.67 2.42 0.80", "Ti -2.56 4.84 -0.11", "S -0.80 4.16 1.97", "S -2.62 2.63 -1.46", "Ti 0.95 -1.95 0.06", "S 2.66 -2.49 1.38", "S 0.82 -3.56 -1.47", "Ti 2.72 1.61 -0.05", "S 4.20 0.47 1.29", "S 1.78 -0.30 -1.27", "Ti 0.77 4.45 0.26", "S 2.59 3.39 1.47", "S 0.34 2.25 -0.62", "S -0.73 5.41 -1.43", "S -5.93 0.43 1.29", "S -4.38 -2.57 1.38", "Ti -4.32 1.36 -0.17", "S -2.40 0.29 1.23", "S -3.79 -0.54 -1.55", "S -3.97 3.33 1.29", "Ti -0.85 -4.63 0.06", "Ti -2.65 -1.84 0.14", "S -0.80 -2.52 1.44", "S -2.47 -3.55 -1.42"]}, "run_times": ["relaxation with r²SCAN+rVV10 in our DFT code (3 atoms): 6 s on 8 vCPUs (AMD EPYC).", "starting structures, relaxed by the learned potential PET-MAD-S 1.6 (46 atoms): 52 s on 4 vCPUs (AMD EPYC).", "r²SCAN+rVV10 relaxations in our DFT code, with searches for lower electronic states, 43 runs (46 to 47 atoms): 158 to 2,458 s each on 16 vCPUs (AMD EPYC, Intel Xeon).", "a search for resting places and paths, by the learned potential PET-MAD-S 1.6 (47 atoms): 1,452 s on 8 vCPUs (AMD EPYC).", "r²SCAN+rVV10 climbing elastic band in our DFT code, with a search for lower electronic states at its top, 18 runs (47 atoms): 666 to 3,707 s each on 16 vCPUs (AMD EPYC, Intel Xeon).", "single points in our DFT code, with searches for lower electronic states, by r²SCAN+rVV10, rev-vdW-DF2, RPBE, 7 runs (1 to 47 atoms): 78 to 2,520 s each on 16 vCPUs (AMD EPYC, Intel Xeon, Intel Xeon 6975P-C).", "HSE06+rVV10 single point in our DFT code, started from r²SCAN+rVV10's, with searches for lower electronic states, 4 runs (1 to 47 atoms): 16 to 89 s each on one H100.", "single points in our DFT code, with searches for lower electronic states, by r²SCAN+rVV10 (46 atoms): 192 s on 16 vCPUs (AMD EPYC).", "HSE06+rVV10 single point in our DFT code, started from r²SCAN+rVV10's, with searches for lower electronic states (46 atoms): 56 s on one H200.", "r²SCAN+rVV10 relaxation of the solid metal in our DFT code (1 atoms): 10 s on 8 vCPUs (AMD EPYC)."]}